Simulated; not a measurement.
{"material": "amorphous SiO₂/largely crystalline HfO₂ with an oxide layer of 75% Pa and 25% Eu", "family": "dipole layers between amorphous silica and largely crystalline hafnia", "design": {"dopant": "Pa", "codopant": "Eu", "share": 25}, "added_cations_1e14_per_cm2": {"Eu": 1.81, "Pa": 5.44}, "method": "Learned potentials made this structure. NEP89 quenched the two films, and PET-MAD relaxed them, and then, with every mass set to 25 u, melted the middle of the stack at 5000 K, held it at 3200 K for 4.5 ps, cooled it to 1400 K in 9 ps and then to 100 K, and relaxed it. r²SCAN in VASP at 420 eV (PAW, Γ point, dipole correction) then relaxed it for up to 12 steps, towards 0.12 eV/Å. Atoms tagged 0 stayed where the potentials put them, and those tagged 2 moved as one body. A threshold shift is the vacuum step of a blank, which is the same stack with a layer of HfO₂, less this stack's. The learned potential is poor for open 4f shells, so it melted Y in place of Eu, and only the DFT relaxation tells the two apart. There Eu is trivalent, with its 4f electrons held in the core, so their levels are left out of the gap. Our DFT code has no PAW file of Eu, Gd or Yb with 4f in the core, so VASP calculated these cells. The undoped ones are our DFT code's.", "check_against_measurements": "This method missed its check: for six elements, differences between mean shifts were 0.32 V off, where 0.25 was allowed and predicting no change gives 0.44. That supports a large change's direction, and not its size. The other quantities are unchecked. No measured shift was compared for Eu. No measured shift was compared for Pa.", "limits": "There is no silicon channel, gate metal or fixed charge, and the layer was put at the interface by hand. The potentials have no explicit long-range electrostatics. PET-MAD's energies favour large dipoles more than r²SCAN's do, so it probably exaggerates differences between layers. The slab's free faces can set its gap. The melt's height is fixed by an assumed volume for each oxide, which the added thickness mostly repeats.", "note": "This is one small glass. Its step scatters from glass to glass by 0.6 to 1.2 V, depending on the layer, so only the mean of many is a prediction. A state's shares are of its weight inside VASP's PAW spheres, and another division would give other shares.", "zero_of_the_shifts": "The blank only adds HfO₂ to HfO₂, which should shift nothing, yet its vacuum step lies 0.26 ± 0.05 V from that of the stack with no layer, for an unknown cause. So the zero of these shifts is unsure by about that much, and those from the blank were mostly more negative than the measured ones.", "threshold_shift_of_all_cells_V": {"mean": -0.34, "standard_error": 0.055, "cells": 128, "mean_from_the_stack_with_no_layer": -0.075}, "r2SCAN": {"vacuum_step_hafnia_less_silica_eV": -1.333, "slab_gap_eV": 2.827, "highest_filled_state_shares": {"O": 0.8, "Si": 0.0, "Hf": 0.0, "Pa": 0.01, "Eu": 0.19}, "lowest_empty_state_shares": {"O": 0.03, "Si": 0.0, "Hf": 0.01, "Pa": 0.96, "Eu": 0.0}, "threshold_shift_V": -0.252, "largest_force_left_eV_per_angstrom": 0.051, "dopants": {"Eu": {"effective_coordination_number": 4.71, "oxygen_bond_angstrom": 2.317, "share_of_its_oxygens_on_Si": 0.5, "share_of_its_oxygens_on_Hf": 0.5}, "Pa": {"effective_coordination_number": 5.92, "oxygen_bond_angstrom": 2.198, "share_of_its_oxygens_on_Si": 0.41, "share_of_its_oxygens_on_Hf": 0.59}}, "Si_O_Si_bridges": 40, "oxygens_on_one_Si": 17, "O_O_bonds": 0}, "structure_from_the_learned_potentials": {"cell_angstrom": [10.5, 10.5, 30.0], "elements": "O O Si O O O O Si O O O Si O O O Si O Si Si O O O O O O O Si O Si Si O O O Si O O Si O Si O Si O O O O Si O O Si O Si O O O O Si O O Si O O Si Si O O Si Si O Si Si O O O Hf O Hf O Hf Hf Hf Hf Hf O O O O O Hf O O O O O O O Hf O Hf O Hf O Hf O O Hf O Hf O Hf O O O Hf O O O O Hf O O O O O Hf O Hf Hf O O O Hf O Hf O O O O Hf O Hf O O O O O O Pa O O O O O Eu O Pa Pa O O O O Pa O Pa Eu O O O O Pa O", "tags": "01110110011110011111010011011001010100000110011000001100011110110000110111122212122222121112121122212221112212111122212212121121121111112222212111111111111111111111111111", "positions_angstrom": [[8.967, 6.445, 8.401], [3.503, 7.695, 11.725], [2.32, 2.868, 11.773], [5.129, 6.814, 9.894], [9.405, 0.626, 8.287], [8.381, 8.154, 14.539], [9.221, 5.0, 10.516], [9.169, 3.607, 6.532], [5.308, 5.463, 5.573], [3.723, 2.304, 11.234], [10.027, 10.47, 13.138], [7.562, 9.303, 15.441], [0.293, 7.672, 17.015], [7.286, 8.563, 8.165], [1.901, 3.538, 7.814], [3.039, 9.195, 11.382], [8.313, 10.248, 10.772], [2.029, 4.354, 9.196], [9.527, 10.305, 9.67], [2.723, 9.427, 9.814], [4.008, 9.13, 7.654], [3.606, 4.757, 9.404], [6.119, 5.39, 8.006], [0.86, 5.498, 9.074], [6.034, 8.163, 12.093], [7.26, 10.231, 13.772], [3.455, 10.267, 8.649], [7.842, 5.798, 12.747], [4.987, 7.082, 11.487], [6.698, 5.622, 6.454], [3.082, 10.198, 5.492], [0.272, 0.41, 10.507], [2.336, 0.606, 7.825], [0.684, 0.262, 12.064], [7.866, 4.524, 6.107], [2.04, 2.206, 19.006], [9.377, 0.523, 6.66], [7.292, 7.122, 6.098], [1.704, 3.716, 6.211], [3.676, 7.601, 5.358], [1.979, 0.696, 6.231], [1.715, 9.516, 12.228], [10.11, 4.415, 12.882], [3.804, 6.419, 7.538], [4.608, 0.813, 9.172], [6.354, 5.579, 13.452], [4.21, 10.272, 11.672], [8.884, 2.026, 6.208], [8.414, 7.812, 9.075], [9.402, 3.874, 8.117], [4.685, 5.792, 8.729], [0.396, 0.261, 6.083], [1.579, 3.464, 10.467], [6.374, 4.056, 14.063], [2.661, 4.949, 5.648], [9.754, 5.168, 9.022], [0.123, 4.007, 5.85], [2.536, 4.023, 12.876], [9.975, 3.803, 14.377], [5.234, 5.687, 12.277], [8.043, 7.529, 10.612], [7.172, 8.71, 6.531], [2.395, 4.139, 14.489], [6.117, 1.429, 11.528], [8.358, 9.813, 6.162], [4.127, 9.036, 6.037], [3.829, 6.07, 5.955], [2.122, 2.226, 5.655], [8.775, 4.655, 11.993], [4.708, 1.085, 10.847], [5.762, 9.239, 5.865], [9.741, 8.776, 9.162], [0.401, 6.947, 20.676], [5.552, 0.345, 20.336], [4.455, 5.474, 16.772], [3.873, 9.428, 23.107], [0.372, 5.546, 24.587], [2.12, 1.591, 24.21], [5.721, 7.232, 16.536], [7.369, 4.184, 23.117], [5.68, 5.991, 20.54], [2.122, 6.843, 24.215], [9.112, 5.594, 22.635], [7.374, 7.991, 24.642], [9.109, 0.343, 22.624], [0.371, 7.989, 24.638], [9.395, 9.785, 18.72], [0.371, 4.18, 23.112], [8.569, 0.008, 15.965], [5.734, 7.664, 18.775], [4.424, 10.318, 18.634], [5.624, 8.313, 22.826], [0.635, 5.05, 17.32], [2.12, 5.593, 22.632], [7.161, 5.682, 16.876], [4.035, 3.174, 19.402], [7.369, 2.738, 24.64], [7.371, 9.43, 23.107], [9.118, 3.067, 22.823], [9.124, 5.924, 20.562], [9.12, 8.313, 22.823], [0.37, 9.428, 23.109], [7.366, 0.296, 24.581], [3.854, 4.453, 21.029], [7.574, 8.678, 19.192], [0.476, 4.365, 20.717], [9.117, 1.593, 24.209], [5.619, 3.067, 22.826], [0.374, 8.388, 19.111], [5.622, 5.595, 22.633], [2.679, 4.699, 18.762], [5.9, 9.237, 15.716], [8.56, 0.909, 17.79], [7.064, 9.61, 20.93], [3.873, 0.294, 24.58], [2.123, 3.064, 22.82], [0.371, 2.737, 24.632], [7.39, 3.44, 19.253], [5.618, 0.344, 22.622], [3.872, 7.988, 24.637], [7.453, 4.516, 21.01], [2.121, 8.314, 22.823], [7.399, 7.036, 20.671], [5.623, 6.842, 24.22], [3.768, 1.649, 20.756], [2.504, 6.066, 17.042], [5.619, 1.589, 24.21], [9.1, 7.286, 18.948], [5.99, 2.24, 19.986], [0.363, 0.296, 24.58], [3.754, 8.432, 19.014], [1.958, 9.652, 18.729], [2.184, 5.794, 20.493], [2.182, 5.608, 15.11], [8.977, 4.788, 18.826], [9.074, 2.202, 19.417], [7.368, 5.547, 24.597], [9.12, 6.844, 24.219], [3.868, 2.736, 24.639], [3.871, 4.18, 23.114], [2.118, 0.341, 22.627], [0.558, 9.608, 20.907], [3.871, 5.546, 24.589], [3.916, 6.97, 20.546], [0.976, 3.282, 14.841], [2.369, 0.403, 15.63], [7.134, 1.904, 13.356], [9.071, 2.45, 14.421], [5.976, 6.58, 14.641], [3.736, 7.876, 17.006], [7.96, 3.263, 11.976], [4.495, 2.434, 17.544], [0.419, 0.906, 15.178], [3.668, 3.428, 15.154], [2.051, 0.493, 20.397], [5.571, 3.654, 16.175], [3.842, 9.567, 20.936], [7.656, 8.25, 16.95], [6.912, 0.05, 18.607], [10.316, 1.881, 17.128], [8.031, 8.768, 12.364], [7.354, 2.712, 17.352], [0.287, 3.405, 18.611], [4.298, 0.343, 16.411], [1.44, 1.666, 12.467], [5.64, 4.615, 19.052], [2.077, 7.134, 18.858], [5.838, 1.688, 15.134], [9.153, 6.446, 16.742], [9.319, 4.954, 15.263]]}, "structure_after_r2SCAN": {"cell_angstrom": [10.5, 10.5, 30.0], "elements": "O O Si O O O O Si O O O Si O O O Si O Si Si O O O O O O O Si O Si Si O O O Si O O Si O Si O Si O O O O Si O O Si O Si O O O O Si O O Si O O Si Si O O Si Si O Si Si O O O Hf O Hf O Hf Hf Hf Hf Hf O O O O O Hf O O O O O O O Hf O Hf O Hf O Hf O O Hf O Hf O Hf O O O Hf O O O O Hf O O O O O Hf O Hf Hf O O O Hf O Hf O O O O Hf O Hf O O O O O O Pa O O O O O Eu O Pa Pa O O O O Pa O Pa Eu O O O O Pa O", "tags": "01110110011110011111010011011001010100000110011000001100011110110000110111122212122222121112121122212221112212111122212212121121121111112222212111111111111111111111111111", "positions_angstrom": [[8.967, 6.445, 8.401], [3.491, 7.662, 11.727], [2.214, 2.824, 11.774], [5.136, 6.81, 9.9], [9.405, 0.626, 8.287], [8.31, 8.116, 14.483], [9.202, 4.987, 10.512], [9.169, 3.607, 6.532], [5.308, 5.463, 5.573], [3.582, 2.172, 11.25], [9.98, 10.3, 13.062], [7.506, 9.23, 15.416], [0.319, 7.521, 17.012], [7.286, 8.563, 8.165], [1.901, 3.538, 7.814], [3.067, 9.174, 11.373], [8.304, 10.241, 10.765], [2.022, 4.347, 9.198], [9.519, 10.304, 9.656], [2.724, 9.425, 9.815], [4.008, 9.13, 7.654], [3.599, 4.758, 9.408], [6.119, 5.39, 8.006], [0.86, 5.498, 9.074], [6.042, 8.082, 12.147], [7.217, 10.21, 13.729], [3.455, 10.267, 8.649], [7.782, 5.77, 12.714], [4.975, 7.045, 11.494], [6.698, 5.622, 6.454], [3.082, 10.198, 5.492], [0.281, 0.376, 10.487], [2.336, 0.606, 7.825], [0.658, 0.212, 12.042], [7.866, 4.524, 6.107], [1.946, 2.165, 19.113], [9.377, 0.523, 6.66], [7.292, 7.122, 6.098], [1.704, 3.716, 6.211], [3.676, 7.601, 5.358], [1.979, 0.696, 6.231], [1.773, 9.553, 12.239], [10.07, 4.438, 12.891], [3.804, 6.419, 7.538], [4.608, 0.813, 9.172], [6.311, 5.52, 13.434], [4.29, 10.197, 11.637], [8.884, 2.026, 6.208], [8.414, 7.812, 9.075], [9.402, 3.874, 8.117], [4.685, 5.792, 8.729], [0.396, 0.261, 6.083], [1.533, 3.443, 10.451], [6.356, 3.996, 14.048], [2.661, 4.949, 5.648], [9.754, 5.168, 9.022], [0.123, 4.007, 5.85], [2.464, 3.994, 12.855], [9.924, 3.768, 14.361], [5.184, 5.63, 12.266], [8.044, 7.538, 10.617], [7.172, 8.71, 6.531], [2.334, 4.135, 14.465], [6.052, 1.505, 11.536], [8.358, 9.813, 6.162], [4.127, 9.036, 6.037], [3.829, 6.07, 5.955], [2.122, 2.226, 5.655], [8.737, 4.63, 11.978], [4.681, 1.064, 10.838], [5.762, 9.239, 5.865], [9.739, 8.772, 9.168], [0.335, 6.868, 20.625], [5.518, 0.3, 20.304], [4.311, 5.483, 16.783], [3.814, 9.346, 23.05], [0.313, 5.465, 24.53], [2.061, 1.51, 24.154], [5.616, 7.18, 16.525], [7.31, 4.102, 23.06], [5.618, 5.902, 20.514], [2.063, 6.762, 24.158], [9.052, 5.513, 22.579], [7.314, 7.91, 24.585], [9.05, 0.262, 22.567], [0.312, 7.908, 24.581], [9.315, 9.714, 18.656], [0.312, 4.099, 23.056], [8.472, -0.044, 15.959], [5.675, 7.626, 18.698], [4.342, 10.277, 18.658], [5.565, 8.232, 22.77], [0.507, 4.985, 17.263], [2.061, 5.512, 22.575], [7.036, 5.603, 16.888], [3.957, 3.108, 19.376], [7.31, 2.657, 24.583], [7.312, 9.348, 23.051], [9.059, 2.986, 22.767], [9.057, 5.861, 20.53], [9.061, 8.232, 22.766], [0.311, 9.347, 23.052], [7.307, 0.215, 24.525], [3.786, 4.386, 20.977], [7.508, 8.613, 19.148], [0.381, 4.314, 20.692], [9.058, 1.512, 24.153], [5.56, 2.986, 22.769], [0.313, 8.337, 19.098], [5.564, 5.514, 22.577], [2.513, 4.623, 18.732], [5.853, 9.157, 15.679], [8.482, 0.861, 17.778], [7.011, 9.526, 20.878], [3.814, 0.212, 24.524], [2.064, 2.983, 22.764], [0.312, 2.656, 24.576], [7.314, 3.405, 19.196], [5.559, 0.263, 22.565], [3.813, 7.907, 24.581], [7.392, 4.454, 20.956], [2.062, 8.233, 22.766], [7.323, 6.956, 20.598], [5.564, 6.761, 24.163], [3.778, 1.569, 20.718], [2.328, 6.091, 17.018], [5.56, 1.508, 24.154], [9.045, 7.23, 18.915], [5.95, 2.183, 19.923], [0.304, 0.215, 24.523], [3.722, 8.354, 18.976], [1.908, 9.564, 18.708], [2.126, 5.738, 20.462], [2.093, 5.602, 15.086], [8.919, 4.749, 18.774], [8.974, 2.183, 19.356], [7.309, 5.466, 24.541], [9.061, 6.763, 24.162], [3.809, 2.655, 24.583], [3.812, 4.099, 23.057], [2.059, 0.26, 22.571], [0.5, 9.533, 20.85], [3.812, 5.465, 24.532], [3.879, 6.888, 20.499], [0.927, 3.27, 14.838], [2.323, 0.398, 15.588], [7.062, 1.897, 13.369], [9.051, 2.394, 14.356], [5.892, 6.456, 14.665], [3.654, 7.875, 16.975], [7.942, 3.231, 11.999], [4.392, 2.456, 17.504], [0.331, 0.831, 15.131], [3.641, 3.466, 15.115], [2.083, 0.374, 20.363], [5.493, 3.715, 16.194], [3.788, 9.479, 20.903], [7.617, 8.139, 16.889], [6.84, -0.029, 18.558], [10.253, 1.819, 17.139], [8.023, 8.767, 12.342], [7.234, 2.641, 17.325], [0.245, 3.357, 18.591], [4.269, 0.314, 16.373], [1.284, 1.665, 12.497], [5.552, 4.549, 19.0], [2.043, 7.09, 18.877], [5.795, 1.729, 15.102], [9.083, 6.334, 16.788], [9.219, 4.871, 15.282]]}, "run_times": ["melt and quench of 2 cells with the learned potential PET-MAD, 64 runs (170 atoms): 2,748 to 5,863 s each on 4 vCPUs (AMD EPYC, Intel Xeon).", "r²SCAN relaxation in VASP, 128 runs (170 atoms): 1,240 to 6,112 s each on 16 vCPUs (AMD EPYC, Intel Xeon).", "HSE06 single point in VASP, 4 runs (170 atoms): 1,778 to 3,280 s each on 16 vCPUs (AMD EPYC)."]}